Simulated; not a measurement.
{"formula": "TmNi2B2C", "space_group": "I4/mmm", "property": "cell", "units": {"volume": "Å³ per atom", "a": "Å", "c": "Å"}, "notes": ["A calculated cell leaves out zero-point and thermal expansion, unless its method names them.", "The starting structure is a calculated one from the Materials Project, with 6 atoms in the primitive cell.", "Our PAW files hold the 4f electrons of Tm in the core, as those of a trivalent ion, so its 4f moments and levels are left out unless a method treats that shell by name.", "Each ground state has the lowest of a few collinear magnetic orders, which needn't be the real crystal's.", "A method without structure_from relaxed the crystal itself. Its time sums all of its runs on this crystal, with any search of magnetic orders. A method with structure_from starts from that ground state, whose runs its time leaves out, and so does one with relaxed_again_from, which then relaxes the crystal by its own method. Runs on elements and free atoms, which many crystals share, are mostly left out too. Machines differ, so like runs' times can differ severalfold. K-points are counted before symmetry."], "calculated": {"the local density approximation": [{"method": "LDA", "program": "our DFT code", "values": {"volume": 10.05, "a": 3.422, "c": 10.298}, "magnetic_order": "none", "vCPU_hours": 0.069, "longest_run": "Our DFT code, LDA relaxation (6 atoms, 800 k-points, 7 steps): 33 s on 4 vCPUs (Intel Xeon)"}], "GGAs": [{"method": "AM05", "program": "VASP 6.6.1", "values": {"volume": 10.32, "a": 3.452, "c": 10.391}, "magnetic_order": "none"}, {"method": "BLYP", "program": "our DFT code", "values": {"volume": 11.08, "a": 3.543, "c": 10.594}, "magnetic_order": "none", "vCPU_hours": 0.17, "longest_run": "Our DFT code, BLYP relaxation (6 atoms, 576 k-points, 9 steps): 35 s on 4 vCPUs (Intel Xeon)"}, {"method": "PBE", "program": "our DFT code", "values": {"volume": 10.69, "a": 3.493, "c": 10.51}, "magnetic_order": "none", "vCPU_hours": 0.13, "longest_run": "Our DFT code, PBE relaxation (6 atoms, 576 k-points, 8 steps): 28 s on 4 vCPUs (Intel Xeon)"}, {"method": "PBEsol", "program": "our DFT code", "values": {"volume": 10.34, "a": 3.453, "c": 10.412}, "magnetic_order": "none", "vCPU_hours": 0.18, "longest_run": "Our DFT code, PBEsol relaxation (6 atoms, 576 k-points, 8 steps): 32 s on 4 vCPUs (Intel Xeon)"}, {"method": "revPBE", "program": "our DFT code", "values": {"volume": 10.87, "a": 3.513, "c": 10.573}, "magnetic_order": "none", "vCPU_hours": 0.22, "longest_run": "Our DFT code, revPBE single point (12 atoms, 256 k-points, spin-polarised, light settings): 40 s on 4 vCPUs (Intel Xeon)"}, {"method": "RPBE", "program": "our DFT code", "values": {"volume": 10.94, "a": 3.52, "c": 10.594}, "magnetic_order": "none", "vCPU_hours": 0.15, "longest_run": "Our DFT code, RPBE relaxation (6 atoms, 576 k-points, 9 steps): 36 s on 4 vCPUs (Intel Xeon)"}], "GGAs with dispersion forces": [{"method": "BEEF-vdW", "program": "VASP 6.6.1", "values": {"volume": 10.78, "a": 3.508, "c": 10.514}, "magnetic_order": "none"}, {"method": "optB86b-vdW", "program": "VASP 6.6.1", "values": {"volume": 10.55, "a": 3.477, "c": 10.475}, "magnetic_order": "none"}, {"method": "optB88-vdW", "program": "VASP 6.6.1", "values": {"volume": 10.68, "a": 3.495, "c": 10.496}, "magnetic_order": "none"}, {"method": "PBE+D3", "program": "our DFT code", "values": {"volume": 10.41, "a": 3.463, "c": 10.419}, "magnetic_order": "none", "vCPU_hours": 0.15, "longest_run": "Our DFT code, PBE+D3 relaxation (6 atoms, 576 k-points, 6 steps): 24 s on 4 vCPUs (Intel Xeon)"}, {"method": "rev-vdW-DF2", "program": "VASP 6.6.1", "values": {"volume": 10.56, "a": 3.479, "c": 10.467}, "magnetic_order": "none"}, {"method": "revPBE+D3", "program": "our DFT code", "values": {"volume": 10.34, "a": 3.453, "c": 10.401}, "magnetic_order": "none", "vCPU_hours": 0.3, "longest_run": "Our DFT code, revPBE+D3 single point (12 atoms, 256 k-points, spin-polarised, light settings): 39 s on 4 vCPUs (Intel Xeon)"}, {"method": "rVV10", "program": "VASP 6.6.1", "values": {"volume": 10.86, "a": 3.519, "c": 10.528}, "magnetic_order": "none"}, {"method": "vdW-DF-cx", "program": "VASP 6.6.1", "values": {"volume": 10.47, "a": 3.465, "c": 10.462}, "magnetic_order": "none"}, {"method": "vdW-DF2", "program": "VASP 6.6.1", "values": {"volume": 11.32, "a": 3.574, "c": 10.629}, "magnetic_order": "none"}, {"method": "vdW-DF3-opt2", "program": "VASP 6.6.1", "values": {"volume": 10.51, "a": 3.475, "c": 10.443}, "magnetic_order": "none"}], "meta-GGAs": [{"method": "LAK", "program": "VASP 6.6.1", "values": {"volume": 10.81, "a": 3.496, "c": 10.614}, "magnetic_order": "none"}, {"method": "MS2", "program": "VASP 6.6.1", "values": {"volume": 10.41, "a": 3.449, "c": 10.497}, "magnetic_order": "none"}, {"method": "revTPSS", "program": "VASP 6.6.1", "values": {"volume": 10.38, "a": 3.459, "c": 10.418}, "magnetic_order": "none"}, {"method": "r²SCAN", "program": "our DFT code", "values": {"volume": 10.49, "a": 3.464, "c": 10.494}, "magnetic_order": "none", "vCPU_hours": 0.16, "longest_run": "Our DFT code, r²SCAN single point (12 atoms, 256 k-points, spin-polarised, light settings): 18 s on 4 vCPUs (AMD EPYC)"}, {"method": "r²SCAN", "program": "VASP 6.6.1", "values": {"volume": 10.49, "a": 3.462, "c": 10.503}, "magnetic_order": "none"}, {"method": "r²SCAN+D3", "program": "our DFT code", "values": {"volume": 10.37, "a": 3.45, "c": 10.451}, "magnetic_order": "none", "vCPU_hours": 0.16, "longest_run": "Our DFT code, r²SCAN+D3 single point (12 atoms, 256 k-points, spin-polarised, light settings): 28 s on 4 vCPUs (Intel Xeon)"}, {"method": "r²SCAN+D4", "program": "our DFT code", "values": {"volume": 10.4, "a": 3.453, "c": 10.466}, "magnetic_order": "none", "vCPU_hours": 0.18, "longest_run": "Our DFT code, r²SCAN+D4 single point (12 atoms, 256 k-points, spin-polarised, light settings): 35 s on 4 vCPUs (Intel Xeon)"}, {"method": "r²SCAN+rVV10", "program": "our DFT code", "values": {"volume": 10.42, "a": 3.455, "c": 10.474}, "magnetic_order": "none", "vCPU_hours": 0.24, "longest_run": "Our DFT code, r²SCAN+rVV10 single point (12 atoms, 256 k-points, spin-polarised, light settings): 29 s on 4 vCPUs (Intel Xeon)"}], "hybrid functionals": [{"method": "B3LYP", "program": "our DFT code", "values": {"volume": 10.75, "a": 3.537, "c": 10.31}, "magnetic_order": "none", "vCPU_hours": 1.7, "longest_run": "Our DFT code, B3LYP relaxation (6 atoms, 243 k-points, 7 steps): 2.9 min on 16 vCPUs (AMD EPYC)"}, {"method": "HSE06", "program": "our DFT code", "values": {"volume": 10.43, "a": 3.484, "c": 10.309}, "magnetic_order": "ferromagnetic", "vCPU_hours": 3.5, "longest_run": "Our DFT code, HSE06 relaxation (6 atoms, 243 k-points, spin-polarised, 6 steps): 6.9 min on 16 vCPUs (Intel Xeon)"}, {"method": "HSE06+D3", "program": "our DFT code", "values": {"volume": 10.09, "a": 3.459, "c": 10.12}, "magnetic_order": "none", "vCPU_hours": 4.4, "longest_run": "Our DFT code, HSE06+D3 relaxation (6 atoms, 243 k-points, spin-polarised, 11 steps): 6.4 min on 16 vCPUs (AMD EPYC)"}, {"method": "HSEsol", "program": "our DFT code", "values": {"volume": 10.19, "a": 3.469, "c": 10.158}, "magnetic_order": "none", "vCPU_hours": 3.6, "longest_run": "Our DFT code, HSEsol relaxation (6 atoms, 243 k-points, spin-polarised, 10 steps): 7.9 min on 16 vCPUs (AMD EPYC)"}, {"method": "PBE0", "program": "our DFT code", "values": {"volume": 10.42, "a": 3.48, "c": 10.32}, "magnetic_order": "ferromagnetic", "vCPU_hours": 3.4, "longest_run": "Our DFT code, PBE0 relaxation (6 atoms, 243 k-points, spin-polarised, 9 steps): 6.1 min on 16 vCPUs (AMD EPYC)"}, {"method": "r²SCAN0", "program": "our DFT code", "values": {"volume": 10.28, "a": 3.48, "c": 10.189}, "magnetic_order": "ferromagnetic, too faint to trust", "vCPU_hours": 7.0, "longest_run": "Our DFT code, r²SCAN0 relaxation (6 atoms, 243 k-points, spin-polarised, 7 steps): 12 min on 16 vCPUs (Intel Xeon)"}, {"method": "r²SCANh", "program": "our DFT code", "values": {"volume": 10.41, "a": 3.464, "c": 10.412}, "magnetic_order": "ferromagnetic", "vCPU_hours": 2.7, "longest_run": "Our DFT code, r²SCANh relaxation (6 atoms, 243 k-points, spin-polarised, 5 steps): 3.5 min on 16 vCPUs (AMD EPYC)"}]}, "without_a_value": [{"methods": ["PBE+U in our DFT code"], "why": "Our set-up doesn't run it: PBE+U's Hubbard U and elements' energies were fitted to oxides, and don't hold in an alloy."}, {"methods": ["SCAN in VASP"], "why": "Our set-up doesn't run it."}, {"methods": ["OFR2 in VASP"], "why": "Our set-up doesn't run it."}]}